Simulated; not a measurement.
{"formula": "In2CrF6", "space_group": "C2/m", "property": "Bader charges", "method": {"name": "r²SCAN+U+rVV10 (U = 1 eV on Cr), with Bader's analysis of the density", "program": "our DFT code", "known_error": "In our tests on over 100 crystals, our DFT code's and VASP's mean charges of an element differed by 0.01 e in the median, and by about 0.3 e at most, in perchlorates, where our DFT code's match a calculation with all the electrons."}, "notes": ["A Bader charge is not an oxidation state: in a salt it's usually smaller, and in an alloy it also counts how the atoms share the space.", "Our own script averages the atoms' charges, and gives any maximum of the density on a bond between two like atoms of a non-metal or metalloid to those atoms.", "Electrons between the atoms, as in an electride, count as an atom's unless the density has a maximum there.", "The remaining notes are on the crystal's structure and ground state.", "r²SCAN+U+rVV10 can choose the wrong magnetic order, or give one to a crystal that really has none."], "caution": "The crystal's structure or ground state is in some doubt; see the notes after the results.", "structure": {"cell": {"a": 9.13, "b": 5.15, "c": 5.487, "beta": 90.73}, "sites": [["In", "4i", 0.3069, 0, 0.6107], ["Cr", "2a", 0, 0, 0], ["F", "4i", 0.208, 0, 0.9647], ["F", "8j", 0.0166, 0.255, 0.2501]], "relaxed_in": "r²SCAN+U+rVV10 (U = 1 eV on Cr)", "starting_structure": "a calculated one from the Alexandria database"}, "values": {"mean_charges_e": {"In": 1.22, "Cr": 2.07, "F": -0.75}, "mean_basin_volumes_Å3": {"In": 20.7, "Cr": 7.4, "F": 13.4}}, "ground_state": {"method": "r²SCAN+U+rVV10", "program": "our DFT code", "energy_above_hull_meV_per_atom": 49, "magnetic_order": "antiferromagnetic"}, "notes_on_the_results": {"notes": ["The remaining notes are on the crystal's structure and ground state.", "The crystal comes out as a metal with its U, which suits insulators: a U favours moments, and an order of charges or orbitals that would open a gap can be missed."]}, "run_times": {"this_property": ["Our DFT code, r²SCAN+U+rVV10 single point with Bader charges (18 atoms, 360 k-points, spin-polarised): 2.4 min on 16 vCPUs (AMD EPYC)."]}}